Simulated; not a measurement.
{"formula": "KI", "space_group": "Fm-3m", "property": "the electronic and static permittivities, Born charges and optical vibrations at Γ", "method": {"name": "the dielectric response, starting from the crystal as relaxed in r²SCANh", "program": "our DFT code", "run_in": "r²SCANh", "as_run": ["Our DFT code calculated the response to a field and the vibrations at Γ by perturbation theory in r²SCANh, for the relaxed crystal."], "by_quantity": ["birefringence: r²SCANh, of the electrons alone, at long wavelengths; in size", "refractive index: r²SCANh, of the electrons alone, at long wavelengths"], "in_general": "Perturbation theory gives the electronic permittivity and, except in most magnets, the Born charges. Where it can't take the ground state's functional, another stands in. Harmonic vibrations give the ions' part. Against measurements, r²SCAN's electronic permittivity was typically 5% off (HSE06's 2%), at worst 31% high or 66% low, and the top frequency 3%. Across 120 crystals, r²SCAN's static permittivity was typically 4% off below 20, and 21% above. Our DFT code gives the electrons' response and force constants. A repeat uses VASP. Our own scripts take slopes where runs give only forces or Berry phases, impose symmetry and sum rules, find the modes, and apply Gonze and Lee's formulas."}, "notes": ["Our DFT code calculated the response to a field and the vibrations at Γ by perturbation theory in r²SCANh, for the relaxed crystal."], "values": {"electronic_permittivity": 2.69, "static_permittivity": 5.0, "refractive_index": 1.64, "birefringence": 0, "lowest_optical_vibration_at_Γ_in_cm⁻¹": 100, "highest_vibration_at_Γ_without_the_longitudinal_shift_in_cm⁻¹": 100, "highest_vibration_at_Γ_with_the_longitudinal_shift_in_cm⁻¹": 137}, "structure": {"cell": {"a": 7.093}, "sites": [["K", "4a", 0, 0, 0], ["I", "4b", 0.5, 0.5, 0.5]], "relaxed_in": "r²SCANh", "starting_structure": "a measured one from the Crystallography Open Database"}, "notes_on_the_results": {"notes": ["Electronic permittivity ε∞, with the ions held: 2.69. Well below the gap and above the vibrations, the mean gives a refractive index of 1.640.", "Born charges in e, as means over directions: K +1.12, I −1.12.", "Static permittivity, with the ions free and the cell held: 4.98. The ions' part comes from the vibration at 100 cm⁻¹, whose kinetic energy is 76% K and 24% I.", "Optical vibrations at Γ, without the longitudinal shift, in cm⁻¹: 100* (×3). Those marked * are infrared-active. With the field that a long polar wave brings, the highest frequency in any direction is 137 cm⁻¹."]}, "run_times": {"this_calculation": ["Our DFT code, r²SCANh DFPT Γ-point phonons with their ground state (2 atoms, 5×5×5 k-mesh): 93 s on 16 vCPUs (Intel Xeon).", "Our DFT code, r²SCANh single point (2 atoms, 3×3×3 k-mesh): 2 s on 16 vCPUs (Intel Xeon).", "Our DFT code, r²SCANh DFPT permittivity and Born charges with their ground state, 2 runs (2 atoms): 18 s (5×5×5 k-mesh) and 19 s (3×3×3 k-mesh) on 16 vCPUs (Intel Xeon).", "Together these used 35 vCPU-minutes."]}}